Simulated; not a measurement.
{"formula": "LaNiRhSnSb", "space_group": "P4/nmm", "property": "Bader charges", "method": {"name": "r²SCAN, with Bader's analysis of the density", "program": "our DFT code", "known_error": "In our tests on over 100 crystals, our DFT code's and VASP's mean charges of an element differed by 0.01 e in the median, and by about 0.3 e at most, in perchlorates, where our DFT code's match a calculation with all the electrons."}, "notes": ["A Bader charge is not an oxidation state: in a salt it's usually smaller, and in an alloy it also counts how the atoms share the space.", "Our own script averages the atoms' charges, and gives any maximum of the density on a bond between two like atoms of a non-metal or metalloid to those atoms.", "Electrons between the atoms, as in an electride, count as an atom's unless the density has a maximum there.", "The values leave out spin–orbit coupling."], "values": {"mean_charges_e": {"La": 1.56, "Ni": -0.51, "Rh": -0.85, "Sn": 0.03, "Sb": -0.23}, "mean_basin_volumes_Å3": {"La": 22.2, "Ni": 15.7, "Rh": 21.5, "Sn": 21.9, "Sb": 23.5}}, "structure": {"origin_choice": 2, "cell": {"a": 4.537, "c": 10.186}, "sites": [["La", "2c", 0.25, 0.25, 0.2474], ["Ni", "2c", 0.25, 0.25, 0.6131], ["Rh", "2a", 0.75, 0.25, 0], ["Sn", "2c", 0.25, 0.25, 0.8634], ["Sb", "2b", 0.75, 0.25, 0.5]], "relaxed_in": "r²SCAN", "starting_structure": "a calculated one from the Open Quantum Materials Database"}, "ground_state": {"method": "r²SCAN", "program": "our DFT code", "energy_above_hull_meV_per_atom": 67, "magnetic_order": "none"}, "run_times": {"this_property": ["Our DFT code, r²SCAN single point with Bader charges (10 atoms, 432 k-points): 50 s on 4 vCPUs (Intel Xeon)."]}}